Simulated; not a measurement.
{"step": "Ir(CH2CHCH2)(CO)3* → Ir(CO)3* + CH2CHCH2*", "covered_by": "O*, 12 in the cell, or 7.4 a nm²", "face": "Ir(111)", "about": "Part of a network of reactions for the thermal atomic layer deposition of Ir on itself. The slab was cut from the crystal at rev-vdW-DF2's lattice (a = 3.859 Å), and is 11.1 Å thick, with its lowest 67% of atoms held. In rev-vdW-DF2's tests of this slab with Cl, CO and an adatom, a finer k-mesh than the energies' moved an energy of adsorption by up to 0.02 eV (1.0%), a wider cell (where the site was the same) by 0.05 eV (2.3%), and more held layers by 0.06 eV (2.9%), where the percentages are of those energies' mean size.", "method": "Plane-wave PAW DFT in our DFT code. rev-vdW-DF2 made the structures and vibrations, from starts that learned potentials proposed, and r²SCAN+rVV10, optB88-vdW and RPBE are single points on those structures. optB88-vdW is close kin to rev-vdW-DF2, so their agreement shows little. RPBE has no dispersion, so it binds large fragments too weakly, to the slab and to each other. A star marks what is adsorbed. Energies are electronic, with no zero-point energy unless they say so. PET-MAD ran with D3 dispersion. The slab is Ir150, with its lowest 100 atoms held, in a cell of 1.61 nm² by 30 Å, with a dipole correction. Its k-mesh is 2×2 shifted for structures and 3×3 shifted for energies, which are extrapolated from a Gaussian smearing of 0.2 eV. Each energy had a search for lower electronic states. rev-vdW-DF2's also tested for a magnet, and the other methods have spin only where it found one. In a bond or a structure the slab's atoms are marked (s) and the layer's (l), and z is from the slab's highest atom under the layer alone. Atoms count as bonded within 1.22 times the sum of their covalent radii plus 0.1 Å, and hollows of different stacking aren't told apart. Wavenumbers are with the slab held still, so by the reduced mass the stretch of a bond to one of its atoms is too low, by up to about half where that atom is much the lighter. The layer is held still too, so the stretch of a heavy atom's bond to one of its light atoms can be several times too low. The layer's copies are spectators, and whatever the equation names is added to them. Every structure has that same count, which stay whole on the slab but are arranged anew, and its energy is taken against the layer alone, as its own search arranged it, which needn't be the lowest way. What is added can squeeze the spectators into the rest of a small cell, which can cost more than on a wide face at this coverage. Only a metal atom that is added, bare or in a complex, may bond to spectators, and not if one of its ligands is their like. Any other bond to one counts as another species, and so as another step. Whether such a layer would form, or last at a process's temperature, isn't tested here. Each reactant and product is at its lowest found, in a cell of its own with the whole layer. But Ir(CH2CHCH2)(CO)3* was sought by landing the free molecule, so a lower form may lie behind a barrier. A path may pass through such a form, and the values still count from the given one.", "the_layer_alone_in_rev-vdW-DF2": {"copies_by_their_bonds": {"O to 3 Ir": 12}}, "search": "The learned potential PET-MAD began 32 scans, tried tops in 80 further arrangements of the spectators, and refined the lowest. A further search put DFT's top on the clean face among the spectators. Another search began from a low pose of Ir(CH2CHCH2)(CO)3* that DFT had relaxed. DFT tried only the lowest few paths, and a lower one may exist. Moves between sites, of the spectators too, are taken to be faster than the step.", "known_errors": ["Against 15 barriers of small molecules on Ru, Rh, Ir and NiAl, derived from measurements (three are those of functionals that match molecular beams, one of them RPBE), the mean absolute error was 0.41 eV (46% of the mean size) in rev-vdW-DF2, 0.50 (55%) in r²SCAN+rVV10, 0.35 (39%) in optB88-vdW and 0.16 (18%) in RPBE. On average rev-vdW-DF2 put the 7 from the gas 0.56 eV (77%) too low, the 5 splittings on the surface 0.29 eV (31%) too low and the 3 recombinations 0.28 eV (22%) too high. In rev-vdW-DF2, 29 differences between them of over 0.2 eV (0.87 on average) were 58% off, and 86% had the right sign. So rev-vdW-DF2 missed our pass mark (0.2 eV and 25%, with differences under 50% off and 85% right in sign). RPBE met it. Trends between faces are barely tested. No measured case had a halogen, a precursor or a large ligand, or was on Mo or a silicide.", "In all 26 whole reactions that were checked against tabulated enthalpies (of metal halides, carbonyls and RuO₄), all four methods put the way from the gaseous precursor to the film too far uphill, by a mean 1.6 to 1.9 eV a molecule (47% to 57% of the mean size). Their spread doesn't show this error, and how it's shared among the steps is unknown.", "That check is of clean faces. Among spectators only two values were checked, water's binding among O on Ru and CO's barrier to burning among O on Rh (with 0.44 of a layer, against the measured 0.5), and the mean absolute error was 0.18 eV (20% of the mean size) in rev-vdW-DF2, 0.33 (37%) in r²SCAN+rVV10, 0.18 (21%) in optB88-vdW and 0.27 (30%) in RPBE. These are too few for a pass.", "A lower arrangement may exist. A fragment that is no step's reactant has seldom had such a start.", "Of 161 random states and tops on covered faces, a search twice as long from another seed found one lower by over 0.1 eV for 29 (18%), by 1.12 eV at most, and only a higher one for 25. It found one for 1 of the 2 that had none.", "In 14 random cases with no spin in the narrower cells, VASP's r²SCAN+rVV10 gave the saddles' heights over their two ends within 0.008 eV of this program's on average (1.0% of their mean size), and 0.04 eV at worst."], "outcome": "The top is a saddle that was converged on DFT's forces, with a negative curvature along its mode. DFT relaxations from its two sides gave the structures before and after it. Those could stop at 0.05 eV/Å, so either may be a shelf and no true minimum.", "top_above_the_reactants_eV": {"covered": {"rev-vdW-DF2": 1.16, "r²SCAN+rVV10": 1.17, "optB88-vdW": 1.08, "RPBE": 1.23, "range": "0.15 eV, 13% of their mean size (0.09 eV without RPBE)"}, "clean": {"rev-vdW-DF2": 0.57, "r²SCAN+rVV10": 0.55, "optB88-vdW": 0.64, "RPBE": 0.96}}, "top_above_the_free_molecule_eV": {"covered": {"rev-vdW-DF2": -1.41, "r²SCAN+rVV10": -2.06, "optB88-vdW": -1.37, "RPBE": 1.04, "range": "3.10 eV, 211% of their mean size (0.69 eV without RPBE)", "signs": "differ, but only by RPBE's"}, "clean": {"rev-vdW-DF2": -3.34, "r²SCAN+rVV10": -4.01, "optB88-vdW": -3.14, "RPBE": -0.83}}, "rise_of_the_top_from_the_clean_face_eV": {"rev-vdW-DF2": 1.93, "r²SCAN+rVV10": 1.96, "optB88-vdW": 1.78, "RPBE": 1.88, "range": "0.18 eV, 10% of their mean size (0.18 eV without RPBE)", "signs": "agree"}, "entrance": "PET-MAD pressed the molecule through the layer onto the slab and lifted it off in several ways, and DFT relaxed only the highest point of the lowest one or two, with the height of its centre held and springs that keep its bonds from stretching far, which can raise it. A point whose layer then moved by over 0.8 Å is passed over, so the easiest way in may be lower. It lay 4.0 Å from the slab, and at -0.37 eV against the free molecule in rev-vdW-DF2. So no clear barrier over the gas was seen, but the potential may hide one further in.", "rates": {"about": "By transition-state theory, at kT/h over the highest in free energy of the top and the two sides, with no tunnelling, diffusion or count of equivalent paths. Where two fragments meet, a constant is per site, and is to be multiplied by both coverages. The adsorbate's atoms vibrate harmonically on a rigid slab, with imaginary modes and those under 50 cm⁻¹ raised to that, which understates the entropy of what is loosely bound. They leave out the layer's own vibrations and the entropy of its arrangements. The products apart have no energy here, so no rise to them is counted.", "°C": [200, 300, 400], "forward": {"rev-vdW-DF2_zero_point_change_to_the_top_eV": -0.06, "rev-vdW-DF2_prefactor_over_the_top_at_300_°C_per_s": "7.9e+13", "log10_rate_constant_per_s": {"rev-vdW-DF2": [2.1, 4.2, 5.7], "r²SCAN+rVV10": [2.0, 4.2, 5.7], "optB88-vdW": [3.0, 4.9, 6.3], "RPBE": [1.3, 3.6, 5.2], "range": [1.7, 1.3, 1.1], "range_without_RPBE": [1.0, 0.7, 0.6]}}, "from_the_gas": {"about": "Of an ideal gas that is trapped at every collision, and then either leaves or takes this step, on 15 sites a nm². It assumes a free way to where the path begins, which may be a ready hole in the layer, so the real chance may be orders of magnitude lower.", "collisions_per_site_and_s_at_10_Pa": [4500.0, 4100.0, 3800.0], "log10_chance_per_collision_if_the_way_in_is_free": {"rev-vdW-DF2": [0.0, 0.0, 0.0], "r²SCAN+rVV10": [0.0, 0.0, 0.0], "optB88-vdW": [0.0, 0.0, 0.0], "RPBE": [-18.1, -16.0, -14.6], "range": [18.1, 16.0, 14.6], "range_without_RPBE": [0.0, 0.0, 0.0]}}}, "in_rev-vdW-DF2": {"apart": {"Ir(CH2CHCH2)(CO)3*": "Ir to 3 Ir; C to 1 Ir (×2); C to 3 Ir"}, "along_the_path": {"before": {"eV_against_the_top_on_the_structures_mesh": -0.63, "parting_Ir1–C2_Å": 2.15, "bonded": "Ir to 3 Ir; C to 1 Ir (×3)"}, "top": {"eV_against_the_top_on_the_structures_mesh": 0.0, "parting_Ir1–C2_Å": 2.77, "bonded": "Ir to 3 Ir; C to 1 Ir (×3)"}, "after": {"eV_against_the_top_on_the_structures_mesh": -0.91, "parting_Ir1–C2_Å": 3.89, "bonded": "Ir to 3 Ir; C to 1 Ir (×5)"}}, "at_the_top": {"bonds_to_the_slab_Å": {"Ir1–Ir(s)": [2.63, 2.64, 2.78], "C7–Ir(s)": [2.14], "C10–Ir(s)": [2.22], "C14–Ir(s)": [2.15]}, "own_bonds_Å": {"C2–C5": 1.39, "C5–C7": 1.48, "Ir1–C10": 1.97, "C10–O11": 1.17, "Ir1–C12": 1.89, "C12–O13": 1.15, "Ir1–C14": 2.0, "C14–O15": 1.17}, "bader_charge_e": -0.06, "bader_charges_e": {"Ir1": 0.45, "C2": -0.08, "C5": -0.06, "C7": -0.1, "C10": 0.83, "O11": -1.08, "C12": 0.98, "O13": -1.08, "C14": 0.83, "O15": -1.07}, "work_function_eV": {"the_layer_alone": 6.26, "with_it": 5.83}, "wavenumbers_cm-1": "137i 43 49 69 76 89 92 130 134 154 166 176 197 306 337 364 385 400 441 456 463 493 518 525 531 640 732 867 915 948 1004 1051 1167 1240 1357 1407 1457 1823 1863 2030 2949 3018 3037 3047 3147", "to_the_nearest_spectators_Å": ["H8–O(l) 2.42", "H6–O(l) 2.73", "H9–O(l) 2.78"], "structure_Å": "Ir1 0.00 0.00 2.10; C2 0.35 -2.59 3.05; H3 1.38 -2.36 3.31; H4 -0.44 -2.15 3.66; C5 0.07 -3.76 2.35; H6 -0.97 -4.09 2.36; C7 1.09 -4.79 2.06; H8 2.08 -4.53 2.44; H9 0.77 -5.77 2.44; C10 1.96 -0.23 2.12; O11 2.93 -0.36 2.76; C12 -0.11 0.98 3.71; O13 -0.18 1.66 4.64; C14 -1.92 -0.57 2.10; O15 -2.79 -0.94 2.79; Ir(s) -1.52 -0.47 -0.01; Ir(s) 1.46 -0.43 -0.04; Ir(s) -0.06 1.81 -0.01; Ir(s) 1.28 -5.10 -0.06; O(l) 3.94 -3.52 1.26; O(l) -2.73 -5.84 1.23; O(l) 1.30 -8.24 1.26"}}, "doubts": ["Some of these results are doubtful; see the notes after them."], "notes_on_the_results": {"doubts": ["Ir(CH2CHCH2)(CO)3* has a ligand that touches its Ir only by another atom than the usual C, which is 2.72 Å away.", "In rev-vdW-DF2 2 of 6 starts of Ir(CH2CHCH2)(CO)3* didn't stay as they were. The lowest of those became Ir(CH2CHCH2)(CO)2* + CO*, 0.44 eV above the given state, which may be short-lived.", "Ir(CH2CHCH2)(CO)3* on the clean face has a ligand that touches its Ir only by another atom than the usual C, which is 2.81 Å away.", "Ir(CH2CHCH2)(CO)3* on the clean face is 0.35 eV higher in rev-vdW-DF2 in the lowest pose found with no bond past the usual limit.", "In rev-vdW-DF2 2 of 6 starts of Ir(CH2CHCH2)(CO)3* on the clean face didn't stay as they were. The lowest of those became Ir(CH2CHCH2)(CO)2* + CO*, 0.31 eV below the given state, which may be short-lived.", "On PET-MAD 58 of 112 starts of Ir(CH2CHCH2)(CO)3* on the clean face broke up, so it may split as it lands. Its state is only the lowest that stayed whole."]}, "run_times": ["a search for a fragment's layers with the learned potential PET-MAD (179 atoms): 2,130 s on 16 vCPUs (AMD EPYC).", "anneals by molecular dynamics, and relaxations with a learned potential, and not DFT (162 atoms): 146 s on one shared H100.", "relaxations with a learned potential, and not DFT (162 atoms): 1 s on one shared H100.", "rev-vdW-DF2 relaxation of a slab in our DFT code, 4 runs (162 atoms): 179 to 242 s each on 16 vCPUs (AMD EPYC).", "a run of our DFT code that needed more memory, 3 runs (162 to 177 atoms): 199 to 470 s each on 16 vCPUs (AMD EPYC, Intel Xeon).", "rev-vdW-DF2 single point on a slab in our DFT code, with a search for lower electronic states, 3 runs (162 to 177 atoms): 761 to 1,369 s each on 32 vCPUs (AMD EPYC, Intel Xeon).", "a search for a fragment's poses with the learned potential PET-MAD (165 atoms): 4,742 s on 16 vCPUs (AMD EPYC).", "a search for a step's saddles with the learned potential PET-MAD, 4 runs (165 to 177 atoms): 3,862 to 5,587 s each on 16 vCPUs (AMD EPYC, Intel Xeon).", "a search for a fragment's poses among spectators with the learned potential PET-MAD (177 atoms): 2,349 s on 16 vCPUs (Intel Xeon).", "rev-vdW-DF2 search for a saddle and its ends in our DFT code, with the learned potential PET-MAD choosing the steps, 4 runs (177 atoms): 2,264 to 14,043 s each on 16 vCPUs (AMD EPYC, Intel Xeon).", "r²SCAN+rVV10 single point on a slab in our DFT code, with a search for lower electronic states, 2 runs (162 to 177 atoms): 582 to 1,274 s each on 16 vCPUs (AMD EPYC, Intel Xeon).", "optB88-vdW single point on a slab in our DFT code, with a search for lower electronic states, 2 runs (162 to 177 atoms): 310 to 315 s each on 16 vCPUs (AMD EPYC).", "RPBE single point on a slab in our DFT code, with a search for lower electronic states, 2 runs (162 to 177 atoms): 204 to 207 s each on 16 vCPUs (AMD EPYC, Intel Xeon).", "rev-vdW-DF2 single point on a slab in our DFT code, with a search for lower electronic states (162 atoms): 308 s on 16 vCPUs (Intel Xeon).", "rev-vdW-DF2 force constants of an adsorbate by finite differences in our DFT code, 3 runs (177 atoms): 1,560 to 2,368 s each on 16 vCPUs (AMD EPYC, Intel Xeon)."]}